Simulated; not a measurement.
{"formula": "CdSbAsO6", "space_group": "P-31c", "property": "electric field gradients and quadrupole couplings", "method": {"name": "r²SCAN", "program": "dft", "known_error": "In our tests on 74 crystals, 83 quadrupole couplings of various elements lay typically 10% from the measured ones, and within 25% four times in five, though small ones can be far off."}, "notes": ["The gradients are for atoms at rest. Vzz is the tensor's principal value of largest size. A coupling is the size of eQVzz/h, for the isotope's tabulated quadrupole moment Q (Stone, IAEA, INDC(NDS)-0833, 2021).", "Spin–orbit coupling is left out, which can move the gradients at and beside Sb. In our tests it moved some heavy elements' by next to nothing, and Bi's in Bi₂Se₃ by over half.", "The remaining notes are on the crystal's structure and ground state.", "The gap in r²SCAN is typically 20 to 30% too narrow, by our tests."], "structure": {"cell": {"a": 5.063, "c": 9.687}, "sites": [["Cd", "2b", 0, 0, 0], ["Sb", "2c", "1/3", "2/3", 0.25], ["As", "2d", "2/3", "1/3", 0.25], ["O", "12i", 0.0211, 0.3813, 0.6418]], "relaxed_in": "r²SCAN", "starting_structure": "a calculated one from the Alexandria database"}, "values": {"sites": {"Cd": {"Vzz_1e21_V_per_m2": -2.36, "asymmetry": 0.0}, "Sb": {"Vzz_1e21_V_per_m2": 6.52, "asymmetry": 0.0, "isotope": "121Sb", "quadrupole_coupling_size_MHz": 85.6, "highest_NQR_line_MHz": 25.7}, "As": {"Vzz_1e21_V_per_m2": 1.64, "asymmetry": 0.0, "Vzz_axis": "along c", "isotope": "75As", "quadrupole_coupling_size_MHz": 12.4, "highest_NQR_line_MHz": 6.18}, "O": {"Vzz_1e21_V_per_m2": -11.6, "asymmetry": 0.65, "isotope": "17O", "quadrupole_coupling_size_MHz": 7.16, "highest_NQR_line_MHz": 2.01}}}, "ground_state": {"method": "r²SCAN", "program": "dft", "energy_above_hull_meV_per_atom": 14, "magnetic_order": "none"}, "notes_on_the_results": {"notes": ["By Löwdin's projections, As's p orbital along the axis of Vzz holds 0.65 electrons, and the two across it 0.67 each on average. These counts move charge from anions to cations, so they compare only between sites with like neighbours, and to about 0.03 electron. In our tests an imbalance of under 0.2 electron followed the gradient poorly."]}, "run_times": {"this_property": ["r²SCAN single point with electric field gradients (18 atoms, 256 k-points): 26 s on 4 vCPUs (Intel Xeon).", "r²SCAN single point (18 atoms, 256 k-points): 34 s on 4 vCPUs (Intel Xeon).", "Together these used 4.0 vCPU-minutes."]}}